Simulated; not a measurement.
{"formula": "SrAg3S3", "space_group": "R-3", "property": "relaxed structure and formation energy", "method": {"name": "r²SCAN", "program": "dft", "known_error": "On compounds other than oxides and halides in our tests, it missed measured formation enthalpies by 0.06 eV per atom and volumes by 1.6% on average. Its competing phases and elements may have used any of our builds. Put on one zero, their energies agreed within 0.13 meV per atom in nine of ten, but about one magnetic run in fifty ended in another state."}, "notes": ["A learned potential took the relaxation's first steps, and DFT finished it. No distortion of lower symmetry was looked for, except any that an order of spins or orbitals brings, so the crystal may be unstable against one.", "The hull is built from a list of measured and predicted phases of these elements, in the same method. Most of those were relaxed by a learned potential and then loosely by DFT, which in a few left the potential's cell as it was.", "In our tests the cohesive energies of 22 transition metals missed by 0.4 eV per atom on average, and a compound carries its elements' errors in proportion.", "The states at the Fermi level are averaged over about 0.1 eV.", "Our list of phases has no other structure of this formula, so none was compared."], "structure": {"cell": {"a": 7.285, "c": 21.285}, "sites": [["Ag", "18f", 0.0019, 0.318, 0.1203], ["Sr", "6c", 0, 0, 0.3336], ["S", "18f", 0.0013, 0.3454, 0.9149]], "relaxed_in": "r²SCAN", "before_relaxation": {"source": "a calculated one from the Alexandria database", "space_group": "R-3", "cell": {"a": 7.328, "c": 21.383}, "sites": [["Ag", "18f", 0.0017, 0.321, 0.1198], ["Sr", "6c", 0, 0, 0.3336], ["S", "18f", 0.0013, 0.3442, 0.9152]]}}, "values": {"formation_energy_eV_per_atom": -0.686, "energy_above_hull_meV_per_atom": 101, "cohesive_energy_eV_per_atom": 3.44, "band_gap_eV": 0.0, "states_at_fermi_level_per_eV_per_atom": 0.72, "unenhanced_sommerfeld_coefficient_mJ_per_K2_per_mol_of_atoms": 1.69, "density_g_per_cm3": 5.17, "volume_Å3_per_atom": 23.29, "magnetic_order": "none", "dimensions_of_bonding": 3, "is_polar": false, "nearest_neighbours_Å": {"Ag–S": 2.53, "Sr–S": 3.0}, "neighbours": {"Ag": "4 S (2 at 2.53, 1 at 2.57 and 1 at 2.72 Å) and 3 Ag (1 at 3.06 and 2 at 3.17 Å) [AgS₄ tetrahedron, angles 105 to 119°]", "Sr": "6 S at 3.00 Å [SrS₆ octahedron, angles 87 to 95°]", "S": "4 Ag (2 at 2.53, 1 at 2.57 and 1 at 2.72 Å) and 2 Sr at 3.00 Å"}, "shortest_distances_of_other_pairs_Å": {"Ag–Sr": 3.56}, "lowest_mixture_of_other_formulas": [{"formula": "Ag2S", "space_group": "Cmcm", "share_of_atoms": 0.571, "formation_energy_eV_per_atom": -0.125, "structure_is_from": "the Materials Project"}, {"formula": "SrS", "space_group": "Fm-3m", "share_of_atoms": 0.286, "formation_energy_eV_per_atom": -2.464, "structure_is_from": "the Materials Project"}, {"formula": "AgS2", "space_group": "Pa-3", "share_of_atoms": 0.143, "formation_energy_eV_per_atom": -0.08, "structure_is_by_analogy": true}], "energy_above_that_mixture_meV_per_atom": 101}, "notes_on_the_results": {"notes": ["Through its 4 S, Ag shares edges with 3 Ag and 2 Sr, and corners with 6 Ag (Ag–S–Ag 104 to 116°) and 4 Sr. Through its 6 S, Sr shares edges with 6 Ag and 3 Sr, and corners with 12 Ag.", "The formation energy is relative to fcc Ag, fcc Sr (ferromagnetic in r²SCAN, unlike the real metal; the moments lower that metal by about 8 meV per Sr atom) and orthorhombic S₈.", "No lower state came from starting with parallel or opposed spins."]}, "run_times": {"relaxation_and_ground_state": ["The learned potential PET-MAD, first guess at the structure, which DFT may not use (14 atoms): 15 s on 4 vCPUs (AMD EPYC).", "r²SCAN single point, 3 runs (14 atoms): from 14 s (100 k-points, light settings) to 22 s (32 k-points, spin-polarised) on 4 vCPUs (Intel Xeon), summing to 57 s.", "r²SCAN single point, 9 runs: from 6 s to 29 s (both of those: 14 atoms, 100 k-points, spin-polarised, light settings) on 16 vCPUs, summing to 1.8 min.", "r²SCAN relaxation (14 atoms, 5×5×5 k-mesh, 5 steps): 11 s on 16 vCPUs (Intel Xeon).", "r²SCAN single point with band energies (14 atoms, 196 k-points, bands at 145 k-points): 23 s on 16 vCPUs (Intel Xeon).", "Together these used 43 vCPU-minutes."]}}